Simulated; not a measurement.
{"formula": "GdFeSi", "space_group": "P4/nmm", "property": "plasma frequency and Fermi velocity", "method": {"name": "r²SCAN", "program": "The DFT code and BoltzTraP2 26.3.1", "known_error": "In our tests on 28 metals, its plasma frequencies missed the measured ones by 13% in the median and were mostly too high, most of all in the magnets Fe and FeSn, at 1.7 and 2.6 times the measured."}, "notes": ["BoltzTraP2 interpolated the bands from 175 irreducible k-points. The sums over the Fermi surface are at 300 K, without spin–orbit coupling. The plasma frequency is Drude's, unscreened. All electrons are taken to have one mean free path λ, which isn't calculated. Correlations that make electrons heavier are left out.", "These are the figures of the magnetic order that is given, and can change much with that order.", "The remaining notes are on the crystal's structure and ground state.", "r²SCAN puts the magnetic metals Cr, Fe and Co too low in energy beside many of their compounds, so one that has been made can seem unstable, most of all where that element is among its competing phases.", "r²SCAN can give a metal moments that are too large, or that the real one lacks, and can choose the wrong order."], "caution": "The crystal's structure or ground state is in some doubt; see the notes after the results.", "structure": {"origin_choice": 2, "cell": {"a": 3.863, "c": 7.421}, "sites": [["Gd", "2c", 0.25, 0.25, 0.3432], ["Fe", "2a", 0.75, 0.25, 0], ["Si", "2c", 0.25, 0.25, 0.8016]], "relaxed_in": "r²SCAN", "starting_structure": "a calculated one from the Open Quantum Materials Database"}, "values": {"plasma_frequency_eV": 3.27, "rms_fermi_velocity_1e5_m_per_s": 3.98, "resistivity_times_mean_free_path_1e-16_ohm_m2": 19.1, "lowest_plasma_frequency_eV": 2.36, "highest_plasma_frequency_eV": 3.64, "resistivity_times_mean_free_path_along_best_axis_1e-16_ohm_m2": 15.6, "resistivity_times_mean_free_path_along_worst_axis_1e-16_ohm_m2": 34.3, "spin_polarisation_of_current_percent": -8}, "ground_state": {"method": "r²SCAN", "program": "dft", "energy_above_hull_meV_per_atom": 44, "magnetic_order": "ferrimagnetic"}, "notes_on_the_results": {"notes": ["The plasma frequency is 3.64 eV in the ab plane and 2.36 along c, with a root mean square of 3.27.", "The resistivity times λ is 15.6 × 10⁻¹⁶ Ω m² in the ab plane and 34.3 along c, with a harmonic mean of 19.1.", "The mean plasma frequency is 2.21 eV for the majority spin and 2.40 eV for the minority spin, which add in squares. In these sums the two spins have 0.24 and 0.23 states per eV and atom, with root-mean-square velocities of 3.78 and 4.18 × 10⁵ m/s. With one relaxation time, the current's spin polarisation is 8%, in favour of the minority spin.", "The remaining notes are on the crystal's structure and ground state.", "Against the structure on which the magnetic orders were first compared, the lowest one's relaxation strains the crystal by up to 3.0% and shifts atoms by up to 0.05 Å."]}, "run_times": {"this_property": ["r²SCAN single point with band energies (6 atoms, 810 k-points, bands at 75 k-points, spin-polarised): 29 s on 4 vCPUs (AMD EPYC).", "r²SCAN single point with band energies, 2 runs (6 atoms, 810 k-points, spin-polarised): 13 s (bands at 175 k-points) and 17 s (bands at 320 k-points) on 16 vCPUs (AMD EPYC).", "BoltzTraP2, band interpolation and Boltzmann transport, 2 runs (6 atoms, 8 bands): 4 s (75 irreducible k-points) and 5 s (175 irreducible k-points) on 4 vCPUs (Intel Xeon).", "Together these used 11 vCPU-minutes."]}}